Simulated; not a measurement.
{"formula": "Ta2Ni9Ge", "space_group": "P4/mmm", "property": "electric field gradients and quadrupole couplings", "method": {"name": "r²SCAN", "program": "our DFT code", "known_error": "In our tests on 74 crystals, none a known magnet or with a U, 83 quadrupole couplings lay typically 10% from the measured ones, but small ones can be far off, and in four salts with nearly degenerate d orbitals Fe's Mössbauer splittings were mostly 1.6 to 3 times too large."}, "notes": ["The gradients are for atoms at rest. Vzz is the tensor's principal value of largest size. A coupling is the size of eQVzz/h, for the isotope's tabulated quadrupole moment Q (Stone, IAEA, INDC(NDS)-0833, 2021). A site's number counts its element's sites in the structure's order.", "Spin–orbit coupling is left out, which can move the gradients at and beside Ta. In our tests it moved some heavy elements' by next to nothing, and Bi's in Bi₂Se₃ by over half.", "The gradient at Ni1, Ni2, Ni3 and Ni4 is less sure than the known error says. In our repeats of gradients over 0.3 × 10²¹ V/m² that passed our other checks, our DFT code's and VASP's sizes differed by over a quarter at 17 of 48 sites of Ni and 12 of 44 of Ir, against 4% of all others.", "The gradients are those of the magnetic state, whose order, uneven filling of the orbitals or slight distortion can give a site a gradient or an asymmetry that the structure's symmetry forbids. Where it makes a site's atoms differ, the largest is given. An NQR line leaves out the hyperfine field of that order, which would split it."], "caution": "Some of these results are doubtful; see the notes after them.", "values": {"sites": {"Ta": {"Vzz_1e21_V_per_m2": 1.78, "asymmetry": 0.0, "isotope": "181Ta", "quadrupole_coupling_size_MHz": 136, "highest_NQR_line_MHz": 29.2}, "Ni1": {"Vzz_1e21_V_per_m2": -4.07, "asymmetry": 0.0, "isotope": "61Ni", "quadrupole_coupling_size_MHz": 15.9, "highest_NQR_line_MHz": 7.97}, "Ni2": {"Vzz_1e21_V_per_m2": -2.56, "asymmetry": 0.02, "isotope": "61Ni", "quadrupole_coupling_size_MHz": 10.0, "highest_NQR_line_MHz": 5.02}, "Ni3": {"Vzz_1e21_V_per_m2": -3.44, "asymmetry": 0.0, "isotope": "61Ni", "quadrupole_coupling_size_MHz": 13.5, "highest_NQR_line_MHz": 6.74}, "Ni4": {"Vzz_1e21_V_per_m2": -2.94, "asymmetry": 0.11, "isotope": "61Ni", "quadrupole_coupling_size_MHz": 11.5, "highest_NQR_line_MHz": 5.77}, "Ge": {"Vzz_1e21_V_per_m2": 0.37, "asymmetry": 0.0, "Vzz_axis": "along c", "isotope": "73Ge", "quadrupole_coupling_size_MHz": 1.77, "highest_NQR_line_MHz": 0.295}}}, "structure": {"cell": {"a": 3.617, "c": 10.765}, "sites": [["Ta", "2g", 0, 0, 0.3266], ["Ni", "1c", 0.5, 0.5, 0], ["Ni", "2e", 0, 0.5, 0.5], ["Ni", "2h", 0.5, 0.5, 0.3335], ["Ni", "4i", 0, 0.5, 0.1642], ["Ge", "1a", 0, 0, 0]], "relaxed_in": "r²SCAN", "starting_structure": "a calculated one from the Alexandria database"}, "ground_state": {"method": "r²SCAN", "program": "our DFT code", "energy_above_hull_meV_per_atom": 54, "magnetic_order": "ferromagnetic", "kind_of_order_is_decided_in_this_method": false}, "notes_on_the_results": {"notes": ["At Ge, a coarser mesh of k-points changes the gradient by 13%.", "By Löwdin's projections, Ge's p orbital along the axis of Vzz holds 1.13 electrons, and the two across it 1.11 each on average. These counts move charge from anions to cations, so they compare only between sites with like neighbours, and to about 0.03 electron. In our tests an imbalance of under 0.2 electron followed the gradient poorly.", "At Ta, Ni1, Ni2, Ni3 and Ni4, a coarser mesh of k-points may change the gradient by up to a quarter, or by 0.04 × 10²¹ V/m² where it is small.", "The remaining notes are on the crystal's structure and ground state.", "The magnetic order is undecided, since the lowest states are too close to rank with confidence. DFT often gives a metal weak moments that the real one lacks, so this one's may not be real."]}, "run_times": {"this_property": ["Our DFT code, r²SCAN single point with electric field gradients, 2 runs (12 atoms, spin-polarised): 54 s (588 k-points) and 87 s (1,296 k-points) on 16 vCPUs (AMD EPYC).", "Our DFT code, r²SCAN single point (12 atoms, 784 k-points, spin-polarised): 62 s on 16 vCPUs (AMD EPYC).", "Together these used 54 vCPU-minutes."]}}